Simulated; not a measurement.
{"reaction": "[MoO₂(C₂H₃O₂)(OH)(H₂O)₂] + C₂H₄O₂ ⇌ [MoO₂(C₂H₃O₂)(C₂H₄O₂)(OH)(H₂O)] + H₂O", "what": "Exchange of hydroxide, oxide or water for C₂H₄O₂, to give Mo(VI) with 2 × acetate, at a net charge of 0", "ligand": {"name": "acetate", "as_a_neutral_molecule": "C₂H₄O₂", "SMILES_without_its_movable_protons,_and_with_its_donors_numbered": "[O-:1]C(C)=[O:2]"}, "about": "An equilibrium in water at 25 °C and infinite dilution, of the sort that decides what wet etches, cleans and polishes dissolve and keep in solution. A complex here has one central atom, and is given in its lowest form found, with whatever number of bound waters that has. Ions and ligands are crossed to fill series, so many of these species would really precipitate, polymerise or react further, or form too slowly to be seen, and none of that is considered.", "series": ["Exchange of hydroxide, oxide or water for C₂H₄O₂, to give M(VI) with 2 × acetate, at a net charge of 0", "Exchange of hydroxide, oxide or water for L, with a charge of 0, to give Mo(VI) with 2 × L, at a net charge of 0", "Exchange of hydroxide, oxide or water for C₂H₄O₂, to give Mo(VI) with n × acetate, at a net charge of 0", "Exchange of hydroxide, oxide or water for C₂H₄O₂, to give Mo(VI) with 2 × acetate, at a net charge of q"], "method": {"solvent": "There are two models of the water, both inside a continuum. The fuller one gives each solute 12 explicit outer waters, beyond any that are bound to its centre. The other has no outer waters. The continuum has no hydrogen bonds, and hydrates small or highly charged ions too weakly, so without outer waters a reaction that neutralises charge is often too favourable by many powers of ten.", "structures": "The learned potential OrbMol-v2, with a cheap continuum and corrections from DFT, searched the number of bound waters, the donors, the protons' places, the shape and the conformation. The lowest forms were then relaxed in B3LYP-D4 by PySCF, in C-PCM water with SMD's radii, with def2-SVP on H to F, def2-TZVP on heavier atoms (less the main groups' f functions), and diffuse functions on N, chalcogens and halogens. They were ranked by their free energy in ωB97M-V, the main method, less 8 kJ/mol for each bound water, which is our estimate of its gain from outer waters. The lowest was given outer waters, as were any close second and any likely form with one or two more bound waters, which may last only among outer ones. The lowest of those was then taken, by that method and the potential's vibrations, or by DFT's own where those were in doubt. It's used in every method. The model with no outer waters uses the form from which that cluster was begun, which needn't be its own lowest. Except under its clusters, a species is described below as it is with no outer waters.", "outer_waters": "The learned potential searched about 250 arrangements of the outer waters on that form, and B3LYP-D4 relaxed the whole of the likeliest cluster in which the solute keeps its protons and ligands. Its vibrations are from one-sided differences of DFT's forces, less the potential's estimate of their anharmonic error. A solute X has the chemical potential of X(H₂O)₁₂, less that of (H₂O)₁₂ at a twelfth of the liquid's concentration. One minimum so stands for the liquid's many arrangements. Bound waters may come off as it relaxes, which leaves more than 12 outer ones, and those further ones are subtracted at water's own chemical potential. The solute's conformation isn't searched again among the waters, so it may keep an inner hydrogen bond that they would really open. A free ligand, or an ion with only water's ligands, usually has the mean of two or three independent searches. Any CCSD(T) value with outer waters is ωB97M-V's, plus what CCSD(T) changes in the reaction without them, in which each proton is for this counted as H₃O⁺ less H₂O. There is none if a species has another form among the waters.", "free_energies": "All methods share the terms for nuclear motion: a rigid rotor with B3LYP-D4's unscaled harmonic vibrations, from differences of its forces, with Grimme's free-rotor entropy for modes under about 100 cm⁻¹. Small imaginary wavenumbers, which waters' nearly free turns often give, count as real. The terms include the spin's multiplicity and the symmetry number, which for a complex and its clusters is that of its donors on the nearest ideal polyhedron, halved if it's chiral and its ligand isn't. A linear complex has the whole molecule's, if that is larger. Other forms, conformers and orbital degeneracy aren't counted. Solutes are at 1 mol/L, and water is the pure liquid.", "stand_ins": "So it searched again, with a closed-shell element standing in for the centre, for the outer waters of [MoO₂(C₂H₃O₂)(OH)(H₂O)₂], and for the outer waters of [MoO₂(C₂H₃O₂)(C₂H₄O₂)(OH)(H₂O)]. DFT relaxed both results with the real element, and the second was taken if it was clearly lower or a new form.", "energies": "Final energies are single points by PySCF, in the def2-TZVPD basis with density fitting, in SMD's continuum of water at 25 °C, with SMD18's radii for Br and I and at least 2 Å for each metal. Elements past Kr have def2's scalar-relativistic core potentials, and there is no other relativity, no spin–orbit coupling and no counterpoise correction. The second continuum is C-PCM, with 1.2 times the van der Waals radii (1.32 Å for H, and at least 2.4 Å for metals) and no surface tensions. The values in a vacuum are on the same structures. There most ions with two or more negative charges don't bind their last electrons, which only the basis holds in. CCSD(T) is a composite estimate of its basis limit in a vacuum, with ωB97M-V's solvation energy added: Hartree–Fock in quadruple zeta, MP2's correlation extrapolated from triple and quadruple zeta (both by PySCF), and Psi4's DLPNO-CCSD(T) less its local MP2 in triple zeta, with its normal cut-offs, but for a tight one on pairs and looser ones on triples. The bases are jun-cc-pV(n+d)Z for H, B to F and Al to Cl, cc-pwCVnZ for the d block, and aug-cc-pwCVnZ less its highest diffuse shell for the heavier p block, with core potentials from Cu on. The d block's outer cores and the heavier p block's d shells are correlated, and other cores are frozen. On 14 small reactions of ours, the local approximation was 0.014 eV (0.6% of their mean size) from canonical CCSD(T) on average, and at most 0.04 eV (3%), and bound every complex a little too weakly. The local approximation can err more for a metal's oxo ions than for other species. On seven such reactions it was within 0.04 eV of canonical CCSD(T) for four, and off by 1.0, 2.2 and 2.3 powers of ten for the rest, the last being for HMnO₄'s pKa with no outer waters, which it puts at −2.0 against the canonical −4.3 (about 50% off).", "water": "With outer waters, a water molecule's chemical potential is the step from (H₂O)₁₂ to (H₂O)₁₃, by the means of about 16 searches of each. Without them, it's that of one molecule in the continuum, at 55.34 mol/L.", "properties": "Charges, spins and Wiberg's bond orders are of ωB97M-V's orbitals in SMD, in intrinsic atomic orbitals that are built on the free atoms' Hartree–Fock orbitals. The frontier levels are that calculation's too, where the lowest empty one is often a diffuse state, and the dipole is about the centre of mass.", "tests": "Of 464 species that were searched again with twice the starts, 13 came out over 14 kJ/mol lower with outer waters, which is 2.5 powers of ten in a constant, and 13 as much higher. The largest fall was 25 kJ/mol. Of 925 searches of outer waters on ions that had several, 1 ended over 25 kJ/mol above their middle one, or the lower of two. Such a stray is left out, but wouldn't be noticed in a complex with a ligand, which nearly always has only one. In 189 reactions with no outer waters, ωB97M-V/def2-QZVPPD was 2.9 kJ/mol from the main method on average (4.2% of their free energies' mean size). In 189 reactions with no outer waters, ωB97M-V by Psi4 was 0.9 kJ/mol from the main method on average (1.3% of their free energies' mean size).", "runs": "The runs below include those on rival forms, whose warnings needn't apply to the forms that are used."}, "results": [{"model": "with 12 outer waters", "equation": "[MoO₂(C₂H₃O₂)(OH)(H₂O)₂] + C₂H₄O₂ ⇌ [MoO₂(C₂H₃O₂)(C₂H₄O₂)(OH)(H₂O)] + H₂O", "known_error": "We found too few measured constants of this sort to check it. As a rough guide, this is the check of our binding constants. Against 553 binding constants that were measured, or follow from measured constants, ωB97M-V's values with 12 outer waters were 2.5 powers of ten off on average (50% of their mean size), with a mean error of +1.8.", "scatter": "Independent searches of one solute's outer waters scatter by about 6 kJ/mol, which here is a standard deviation of about 1.5 in the value.", "log₁₀ K of exchange": {"ωB97M-V": -1.8, "PBE0-D3(BJ)": -3.8, "r²SCAN-D4": -4.4, "CCSD(T)": -1.0}, "agreement": "The 4 methods agree in sign, and span 3.4, or 189% of ωB97M-V's value. They share the structures and the model of the water, whose errors aren't in that spread."}, {"model": "with no outer waters", "equation": "[MoO₂(C₂H₃O₂)(OH)(H₂O)₂] + C₂H₄O₂ ⇌ [MoO₂(C₂H₃O₂)(C₂H₄O₂)(OH)(H₂O)] + H₂O", "known_error": "We found too few measured constants of this sort to check it. As a rough guide, this is the check of our binding constants. Against 553 binding constants that were measured, or follow from measured constants, ωB97M-V's values with no outer waters were 9.3 powers of ten off on average (185% of their mean size), with a mean error of +9.3.", "log₁₀ K of exchange": {"ωB97M-V": -1.1, "PBE0-D3(BJ)": -1.7, "r²SCAN-D4": -2.0, "LC-ωPBE-D3(BJ)": -1.1, "CCSD(T)": -0.4}, "agreement": "The 5 methods agree in sign, and span 1.6, or 145% of ωB97M-V's value. They share the structures and the model of the water, whose errors aren't in that spread.", "in_another_continuum": {"ωB97M-V in C-PCM": -1.5}}], "free_energy's_parts_kJ_per_mol": {"ωB97M-V energy in a vacuum": 1.2, "ωB97M-V SMD solvation": -7.4, "B3LYP-D4 nuclear motion, with spin and symmetry": 12.7, "total with no outer waters": 6.5, "ωB97M-V change to the model with outer waters": 3.6, "total with 12 outer waters": 10.2}, "species": [{"species": "[MoO₂(C₂H₃O₂)(OH)(H₂O)₂]", "spin": "singlet", "coordination_number": 6, "shape": "distorted octahedral", "opposite_each_other": ["H₂O and O", "H₂O and O", "OH and carboxyl O of C₂H₃O₂"], "bonds_to_the_centre": [{"donor": "carboxyl O of C₂H₃O₂", "B3LYP-D4_lengths_Å": [2.032], "ωB97M-V_bond_orders": [0.48]}, {"donor": "O", "B3LYP-D4_lengths_Å": [1.7, 1.701], "ωB97M-V_bond_orders": [1.76, 1.76]}, {"donor": "OH", "B3LYP-D4_lengths_Å": [1.906], "ωB97M-V_bond_orders": [0.8]}, {"donor": "H₂O", "B3LYP-D4_lengths_Å": [2.318, 2.36], "ωB97M-V_bond_orders": [0.21, 0.18]}], "ωB97M-V_charges_e": {"Mo": 1.88, "C₂H₃O₂": -0.52, "O, on average": -0.59, "OH": -0.38, "H₂O, on average": 0.09}, "most_positive_proton": {"on": "O", "ωB97M-V_charge_e": 0.434, "B3LYP-D4_bond_length_Å": 0.972}, "ωB97M-V_levels_eV": {"highest filled": -10.746, "lowest empty": -0.077}, "ωB97M-V_dipole_D": 10.59, "ωB97M-V_SMD_solvation_energy_kJ_per_mol": -130.2, "CCSD_T1_diagnostic": 0.0218, "B3LYP-D4_zero_point_energy_kJ_per_mol": 315.5, "symmetry_number": 1, "searched": {"relaxations by the learned potential": 528, "constitutions ranked by DFT": 55, "forms that DFT began to relax": 11}, "other_forms": [{"form": "[MoO₂(C₂H₃O₂)(OH)(H₂O)]", "spin": "singlet", "shape": "octahedral", "donors": {"carboxyl O of C₂H₃O₂": 2, "H₂O": 1, "OH": 1, "O": 2}, "free_energy_above_it_with_no_outer_waters_kJ_per_mol": {"ωB97M-V": -13.1, "PBE0-D3(BJ)": -9.3, "r²SCAN-D4": -8.1, "LC-ωPBE-D3(BJ)": -12.9}}, {"form": "[MoO₂(C₂H₃O₂)(OH)]", "spin": "singlet", "shape": "trigonal bipyramidal", "donors": {"carboxyl O of C₂H₃O₂": 2, "O": 2, "OH": 1}, "free_energy_above_it_with_no_outer_waters_kJ_per_mol": {"ωB97M-V": -4.8, "PBE0-D3(BJ)": -7.2, "r²SCAN-D4": 1.5, "LC-ωPBE-D3(BJ)": -7.8}}], "forms_compared_with_outer_waters": {"about": "Each is from its own search, and as DFT left it. Their free energies are by ωB97M-V and the learned potential's vibrations, and are unsure by about 10 kJ/mol. ", "forms": [{"form": "[MoO₂(C₂H₃O₂)(OH)(H₂O)₂]", "spin": "singlet", "shape": "octahedral", "donors": {"carboxyl O of C₂H₃O₂": 1, "O": 2, "OH": 1, "H₂O": 2}, "free_energy_kJ_per_mol": 0}, {"form": "[MoO₂(C₂H₃O₂)(OH)(H₂O)]", "spin": "singlet", "shape": "octahedral", "donors": {"carboxyl O of C₂H₃O₂": 2, "H₂O": 1, "OH": 1, "O": 2}, "free_energy_kJ_per_mol": 7}]}, "its_clusters_with_outer_waters": [{"hydrogen_bonds_given_to_the_outer_waters": 4, "hydrogen_bonds_taken_from_them": 4, "ωB97M-V_charge_on_them_e": 0.23, "B3LYP-D4_bonds_to_the_centre_Å": {"carboxyl O of C₂H₃O₂": [2.055], "O": [1.712, 1.723], "OH": [1.865], "H₂O": [2.255, 2.276]}, "ωB97M-V_chemical_potential_less_that_with_no_outer_waters_kJ_per_mol": -10.9}]}, {"species": "C₂H₄O₂", "spin": "singlet", "the_ligands'_movable_protons_are_on": {"carboxyl O": 1}, "most_positive_proton": {"on": "O", "ωB97M-V_charge_e": 0.427, "B3LYP-D4_bond_length_Å": 0.976}, "ωB97M-V_most_negative_donor's_charge_e": -0.61, "ωB97M-V_levels_eV": {"highest filled": -10.77, "lowest empty": 0.988}, "ωB97M-V_dipole_D": 2.73, "ωB97M-V_SMD_solvation_energy_kJ_per_mol": -27.4, "CCSD_T1_diagnostic": 0.0145, "B3LYP-D4_zero_point_energy_kJ_per_mol": 159.4, "symmetry_number": 1, "searched": {"relaxations by the learned potential": 132, "constitutions ranked by DFT": 1, "forms that DFT began to relax": 3}, "its_clusters_with_outer_waters": [{"hydrogen_bonds_given_to_the_outer_waters": 1, "hydrogen_bonds_taken_from_them": 2, "ωB97M-V_charge_on_them_e": 0.03, "ωB97M-V_chemical_potential_less_that_with_no_outer_waters_kJ_per_mol": 9.3}, {"hydrogen_bonds_given_to_the_outer_waters": 1, "hydrogen_bonds_taken_from_them": 3, "ωB97M-V_charge_on_them_e": -0.03, "ωB97M-V_chemical_potential_less_that_with_no_outer_waters_kJ_per_mol": 13.1}, {"hydrogen_bonds_given_to_the_outer_waters": 1, "hydrogen_bonds_taken_from_them": 2, "ωB97M-V_charge_on_them_e": 0.03, "ωB97M-V_chemical_potential_less_that_with_no_outer_waters_kJ_per_mol": 9.5}]}, {"species": "[MoO₂(C₂H₃O₂)(C₂H₄O₂)(OH)(H₂O)]", "spin": "singlet", "coordination_number": 6, "shape": "distorted octahedral", "opposite_each_other": ["H₂O and O", "O and carboxyl O of C₂H₄O₂"], "bonds_to_the_centre": [{"donor": "carboxyl O of C₂H₃O₂", "B3LYP-D4_lengths_Å": [2.007], "ωB97M-V_bond_orders": [0.51]}, {"donor": "carboxyl O of C₂H₄O₂", "B3LYP-D4_lengths_Å": [2.347], "ωB97M-V_bond_orders": [0.19]}, {"donor": "O", "B3LYP-D4_lengths_Å": [1.693, 1.695], "ωB97M-V_bond_orders": [1.81, 1.79]}, {"donor": "OH", "B3LYP-D4_lengths_Å": [1.953], "ωB97M-V_bond_orders": [0.67]}, {"donor": "H₂O", "B3LYP-D4_lengths_Å": [2.336], "ωB97M-V_bond_orders": [0.19]}], "ωB97M-V_charges_e": {"Mo": 1.88, "C₂H₄O₂": 0.04, "C₂H₃O₂": -0.57, "OH": -0.37, "O, on average": -0.56, "H₂O": 0.14}, "the_ligands'_movable_protons_are_on": {"carboxyl O": 1}, "most_positive_proton": {"on": "O", "ωB97M-V_charge_e": 0.435, "B3LYP-D4_bond_length_Å": 0.972}, "ωB97M-V_levels_eV": {"highest filled": -10.495, "lowest empty": -0.281}, "ωB97M-V_dipole_D": 15.22, "ωB97M-V_SMD_solvation_energy_kJ_per_mol": -134.2, "CCSD_T1_diagnostic": 0.0209, "B3LYP-D4_zero_point_energy_kJ_per_mol": 412.8, "symmetry_number": 0.5, "searched": {"relaxations by the learned potential": 660, "constitutions ranked by DFT": 81, "forms that DFT began to relax": 14}, "other_forms": [{"form": "[MoO₂(C₂H₃O₂)(C₂H₄O₂)(OH)]", "spin": "singlet", "shape": "octahedral", "donors": {"carboxyl O of C₂H₄O₂": 1, "carboxyl O of C₂H₃O₂": 2, "O": 2, "OH": 1}, "the_ligands'_movable_protons_are_on": {"carboxyl O": 1}, "free_energy_above_it_with_no_outer_waters_kJ_per_mol": {"ωB97M-V": -13.2, "PBE0-D3(BJ)": -13.5, "r²SCAN-D4": -12.5, "LC-ωPBE-D3(BJ)": -13.8}}, {"form": "[MoO₂(C₂H₃O₂)₂]", "spin": "singlet", "shape": "octahedral", "donors": {"carboxyl O of C₂H₃O₂": 4, "O": 2}, "free_energy_above_it_with_no_outer_waters_kJ_per_mol": {"ωB97M-V": 1.1, "PBE0-D3(BJ)": 5.0, "r²SCAN-D4": 5.5, "LC-ωPBE-D3(BJ)": 3.3}}], "B3LYP-D4_harmonic_wavenumbers_cm⁻¹": "23 29 42 44 64 78 91 109 131 138 150 171 188 202 219 249 258 283 294 320 370 407 448 479 544 558 602 605 606 644 655 779 929 935 941 968 992 1018 1023 1044 1048 1272 1330 1367 1380 1398 1410 1421 1426 1469 1574 1674 1680 2918 3047 3049 3129 3135 3171 3184 3738 3752 3816", "B3LYP-D4_atoms_Å": "Mo 0.000 0.000 0.000; O -0.599 -0.441 -2.226; C -0.410 0.156 -3.297; C -0.842 -0.407 -4.611; O 0.206 1.310 -3.350; H 0.054 -0.789 -5.128; H -1.552 -1.228 -4.462; H -1.277 0.382 -5.240; O -0.192 -1.997 -0.065; C -0.734 -2.815 0.821; C -0.632 -4.266 0.432; O -1.264 -2.423 1.856; H -1.107 -4.416 -0.550; H -1.110 -4.905 1.184; H 0.430 -4.537 0.328; O 0.709 1.619 -0.831; O -1.618 0.442 0.242; O 0.713 0.112 1.531; O 1.985 -0.789 -0.946; H 0.475 1.578 -2.410; H 1.633 1.843 -0.623; H 2.264 -0.359 -1.771; H 1.964 -1.742 -1.136", "forms_compared_with_outer_waters": {"about": "Each is from its own search, and as DFT left it. Their free energies are by ωB97M-V and the learned potential's vibrations, and are unsure by about 10 kJ/mol. ", "forms": [{"form": "[MoO₂(C₂H₃O₂)(C₂H₄O₂)(OH)(H₂O)]", "spin": "singlet", "shape": "octahedral", "donors": {"carboxyl O of C₂H₄O₂": 1, "carboxyl O of C₂H₃O₂": 1, "OH": 1, "O": 2, "H₂O": 1}, "the_ligands'_movable_protons_are_on": {"carboxyl O": 1}, "free_energy_kJ_per_mol": 0}, {"form": "[MoO₂(C₂H₃O₂)(C₂H₄O₂)(OH)]", "spin": "singlet", "shape": "octahedral", "donors": {"carboxyl O of C₂H₄O₂": 1, "carboxyl O of C₂H₃O₂": 2, "O": 2, "OH": 1}, "the_ligands'_movable_protons_are_on": {"carboxyl O": 1}, "free_energy_kJ_per_mol": 25}]}, "its_clusters_with_outer_waters": [{"hydrogen_bonds_given_to_the_outer_waters": 3, "hydrogen_bonds_taken_from_them": 5, "ωB97M-V_charge_on_them_e": 0.07, "B3LYP-D4_bonds_to_the_centre_Å": {"carboxyl O of C₂H₃O₂": [2.055], "carboxyl O of C₂H₄O₂": [2.375], "O": [1.69, 1.707], "OH": [1.914], "H₂O": [2.274]}, "ωB97M-V_chemical_potential_less_that_with_no_outer_waters_kJ_per_mol": -5.6}], "the_first_cluster's_B3LYP-D4_atoms_Å": "Mo 0.000 0.000 0.000; O 0.098 -0.663 -2.278; C 0.902 -0.359 -3.180; C 0.881 -1.044 -4.506; O 1.797 0.574 -3.016; H 0.954 -2.129 -4.344; H -0.091 -0.847 -4.984; H 1.694 -0.696 -5.153; O -0.699 -1.933 -0.001; C -1.618 -2.430 0.791; C -1.853 -3.906 0.616; O -2.229 -1.747 1.617; H -2.118 -4.110 -0.433; H -2.650 -4.257 1.282; H -0.919 -4.448 0.830; O 1.244 1.317 -0.616; O -1.497 0.715 -0.402; O 0.140 0.194 1.673; O 1.846 -1.321 -0.127; H 1.690 0.974 -2.084; H 2.055 1.481 -0.026; H 2.717 -0.936 -0.429; H 1.720 -2.168 -0.633; O 4.575 4.127 0.871; H 4.189 3.219 0.863; H 5.523 3.988 1.014; O 1.144 -3.531 -1.472; H 1.338 -4.363 -1.014; H 0.258 -3.269 -1.156; O 0.528 -3.716 3.517; H -0.347 -3.343 3.787; H 0.316 -4.377 2.841; O 2.429 -2.044 2.496; H 1.706 -2.608 2.868; H 2.170 -1.843 1.569; O 4.947 -3.047 2.499; H 4.902 -4.011 2.585; H 4.003 -2.740 2.515; O -1.902 -2.626 4.215; H -2.183 -2.328 3.321; H -2.553 -3.295 4.474; O 2.997 0.511 3.281; H 2.773 -0.434 3.091; H 3.810 0.478 3.807; O 6.025 -2.215 0.143; H 6.093 -2.982 -0.445; H 5.642 -2.569 0.989; O 4.263 -0.406 -0.768; H 4.445 -0.207 -1.698; H 4.942 -1.077 -0.480; O 3.392 1.629 0.830; H 3.885 0.945 0.318; H 3.261 1.238 1.734; O -3.765 -0.788 -1.454; H -3.218 -1.411 -1.982; H -3.104 -0.199 -1.048; O -1.999 -2.435 -2.882; H -2.118 -2.373 -3.842; H -1.221 -1.868 -2.690"}], "run_times": ["a search by a learned potential (OrbMol-v2, with a cheap continuum), with single points by B3LYP-D4 in C-PCM water in PySCF, 3 runs (3 to 21 atoms): 18 to 225 s each on 8 vCPUs (AMD EPYC, Intel Xeon).", "relaxation of the likeliest forms by B3LYP-D4 in C-PCM water, in PySCF, 5 runs (18 to 23 atoms): 75 to 663 s each on 8 vCPUs (AMD EPYC).", "a search by a learned potential (OrbMol-v2, with a cheap continuum), with single points and forces by B3LYP-D4 in C-PCM water in PySCF, 2 runs (21 atoms): 485 to 644 s each on 8 vCPUs (AMD EPYC, Intel Xeon).", "relaxation of the likeliest forms by B3LYP-D4 in C-PCM water, in PySCF, 2 runs (3 to 8 atoms): 17 to 38 s each on 4 vCPUs (AMD EPYC).", "vibrations by B3LYP-D4 in C-PCM water, in PySCF, 3 runs (3 to 12 atoms): 5 to 351 s each on 4 vCPUs (AMD EPYC).", "def2-TZVPD single points in PySCF, in four functionals in SMD water, and in ωB97M-V also in C-PCM and a vacuum, 17 runs (3 to 23 atoms): 11 to 1,356 s each on 4 vCPUs (AMD EPYC, Intel Xeon).", "vibrations by B3LYP-D4 in C-PCM water, in PySCF, 5 runs (15 to 23 atoms): 237 to 784 s each on 16 vCPUs (AMD EPYC, Intel Xeon).", "a search for forms with more bound waters by a learned potential (OrbMol-v2, with a cheap continuum), with single points by B3LYP-D4 in C-PCM water in PySCF, 2 runs (21 to 26 atoms): 70 to 111 s each on 8 vCPUs (AMD EPYC).", "a search of outer waters by a learned potential (OrbMol-v2, with a cheap continuum), 7 runs (44 to 59 atoms): 556 to 1,504 s each on 32 vCPUs (AMD EPYC, Intel Xeon).", "relaxation with outer waters by B3LYP-D4 in C-PCM water, in PySCF, 11 runs (44 to 59 atoms): 288 to 2,488 s each on 16 vCPUs (AMD EPYC, Intel Xeon).", "a search of outer waters by a learned potential (OrbMol-v2, with a cheap continuum), with a closed-shell stand-in for the centre, 4 runs (51 to 59 atoms): 810 to 1,379 s each on 32 vCPUs (Intel Xeon).", "def2-TZVPD single points in PySCF, in three functionals in SMD water (51 atoms): 1,074 s on 16 vCPUs (Intel Xeon).", "def2-TZVPD single points in PySCF, in three functionals in SMD water, 3 runs (54 to 59 atoms): 765 to 1,235 s each on 32 vCPUs (AMD EPYC, Intel Xeon).", "vibrations with outer waters by B3LYP-D4 in C-PCM water, in PySCF, 8 runs (44 to 59 atoms): 1,165 to 2,864 s each on 32 vCPUs (AMD EPYC, Intel Xeon).", "def2-TZVPD single points in PySCF, in three functionals in SMD water, 3 runs (44 atoms): 1,020 to 1,484 s each on 8 vCPUs (AMD EPYC, Intel Xeon).", "a search by a learned potential (OrbMol-v2, with a cheap continuum), with single points by B3LYP-D4 in C-PCM water in PySCF (26 atoms): 307 s on 16 vCPUs (Intel Xeon).", "a search by a learned potential (OrbMol-v2, with a cheap continuum), with single points and forces by B3LYP-D4 in C-PCM water in PySCF, 2 runs (26 atoms): 567 to 726 s each on 16 vCPUs (AMD EPYC)."]}